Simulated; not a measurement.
{"formula": "Cs4RbKBi2", "space_group": "P-6m2", "property": "refractive index and optical absorption", "method": {"name": "r²SCAN with spin–orbit coupling, by independent particles, with the shift that would give HSE06's gap without the coupling, and without excitons, local fields or phonons", "program": "dft"}, "notes": ["Optical spectrum by independent particles, in the DFT code with r²SCAN and spin–orbit coupling, on the structure that r²SCAN+rVV10 relaxed, without excitons, local fields or phonons. Each transition is smeared by 0.1 eV, which limits how well an onset is placed.", "The remaining notes are on the crystal's structure and ground state.", "Without spin–orbit coupling, the gap in r²SCAN+rVV10 of a compound of Pb, Bi or Po can be far wider than the real one, as it is in PbTe and Bi₂Te₃.", "With spin–orbit coupling a gap in r²SCAN+rVV10 is usually too narrow, so it needn't be nearer the real one than the gap without."], "caution": "Some of these results are doubtful; see the notes after them.", "structure": {"cell": {"a": 6.382, "c": 11.976}, "sites": [["Cs", "2g", 0, 0, 0.3342], ["Cs", "2h", "1/3", "2/3", 0.1656], ["Rb", "1e", "2/3", "1/3", 0], ["K", "1f", "2/3", "1/3", 0.5], ["Bi", "1a", 0, 0, 0], ["Bi", "1d", "1/3", "2/3", 0.5]], "relaxed_in": "r²SCAN+rVV10", "starting_structure": "a calculated one from the Open Quantum Materials Database"}, "values": {"refractive_index_at_589_nm": null, "onset_of_direct_absorption_at_1_per_μm_eV": null}, "ground_state": {"method": "r²SCAN+rVV10", "program": "dft", "energy_above_hull_meV_per_atom": 15, "magnetic_order": "none"}, "notes_on_the_results": {"notes": ["Since the unshifted direct gap with the coupling is so narrow, none of the figures in these notes is given as a value.", "Every transition is moved up by 0.12 eV, which without the coupling would make the least direct gap 0.60 eV, as in HSE06. The coupling narrows r²SCAN's least direct gap by 0.39 eV, to 0.09 eV, which the shift makes 0.20 eV. It narrows r²SCAN's band gap by 0.21 eV, and the same change turns the 0.40 eV in HSE06 into 0.19 eV.", "Averaged over polarisations, absorption reaches 1 per μm (10⁴ cm⁻¹) at 0.51 eV, which is 0.32 eV above the band gap of 0.19 eV, and 10 per μm at 1.28 eV. At 589 nm (2.10 eV) it is 9.7 per μm. Direct absorption that is under 1 per μm, but can still matter in a thick piece, begins at the least direct gap of 0.20 eV. The value at 589 nm is rough: near that height above the edge, a sum on this k-mesh without the coupling is up to 40% off the converged absorption. The absorption that is given below without the coupling is the converged one.", "Some polarisation reaches 1 per μm at 0.44 eV, and at 0.58 eV all of them do, a spread of 0.14 eV. By axis, it is first reached at 0.58 eV across c and 0.44 eV along c.", "Up to 7 eV, the mean ε₂, smoothed by 0.1 eV, has peaks of 8.4 at 1.5 eV and 8.7 at 2.9 eV.", "With the ions held, the mean permittivity is 8.62 in the static limit, for a long-wave index of 2.94 and a birefringence of 0.114. At 589 nm the mean refractive index is 1.80 (1.81 across c and 1.79 along c), with a birefringence of 0.013. That photon's energy lies above the direct gap, so the index there is the real part of a complex one, and can change fast with the wavelength. The mean index doesn't rise from 656 nm to 486, where it is 2.52 and 2.50, so it has no Abbe number.", "Sunlight (AM1.5G) offers 69.0 mA/cm² above the band gap of 0.19 eV, of which a film 500 nm thick on a mirror, with no reflection at its front, absorbs 64.9. With only the radiative loss of a perfect absorber with that gap, the film's efficiency would be 1.2%.", "Without the coupling, by the same functional and shift, absorption would reach 1 per μm at 0.81 eV, which is 0.41 eV above its band gap of 0.40 eV; the spread between polarisations would be 0.23 eV; at 589 nm the absorption would be 15 per μm and the index 2.08; the film's efficiency would be 7.9%.", "The shift exceeds the unshifted direct gap with the coupling, so the strength of the absorption near the edge is uncertain. The coupling could be strong enough here to have inverted the bands, which this crystal's symmetry wouldn't show. If it has, this isn't an ordinary insulator's spectrum. With the coupling the unshifted direct gap is under 0.15 eV. In this sum one k-point at so narrow a gap stands for its whole cell of the mesh, or is missed, so the absorption near the edge and the permittivity can be out several times over.", "The remaining notes are on the crystal's structure and ground state.", "Spin–orbit coupling takes the ground state's density of states at the Fermi level from 0.00 to 0.22 per eV per atom."], "on_the_method": {"known_error": "Our tests don't cover a spectrum that fails its checks."}}, "run_times": {"this_property": ["r²SCAN single point, 2 runs (8 atoms): 6 s (32 k-points) and 28 s (144 k-points) on 4 vCPUs.", "r²SCAN single point with band energies, 2 runs (8 atoms, 75 k-points): 13 s (bands at 18 k-points) and 48 s (bands at 56 k-points) on 4 vCPUs.", "HSE06 single point with band energies, 2 runs (8 atoms, 75 k-points): 45 s (bands at 5 k-points) and 50 s (bands at 3 k-points) on 16 vCPUs (Intel Xeon).", "r²SCAN+SOC single point with band energies (8 atoms, 75 k-points, with a search for the band edges over many further k-points): 18 s on 16 vCPUs (Intel Xeon).", "r²SCAN+SOC ground state and band symmetries (8 atoms, 4×4×4 k-mesh): 91 s on 16 vCPUs (Intel Xeon).", "r²SCAN+SOC single point with independent-particle optics (8 atoms, 75 k-points, 4,800-point k-mesh for the optics, 220 bands): 13 min on 16 vCPUs (Intel Xeon).", "r²SCAN single point with independent-particle optics (8 atoms, 75 k-points, 4,800-point k-mesh for the optics, 110 bands): 95 s on 16 vCPUs (Intel Xeon).", "r²SCAN single point with independent-particle optics (8 atoms, 108 k-points, 110 bands, k·p interpolation between the k-points): 1.8 min on 4 vCPUs (Intel Xeon).", "Together these used 5.0 vCPU-hours."]}}